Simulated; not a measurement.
{"formula": "RbF", "space_group": "Fm-3m", "property": "the optical frequencies, with the atoms that move in each", "method": {"name": "lattice dynamics at Γ, starting from the crystal as relaxed in optB86b-vdW", "program": "VASP 6.6.1", "run_in": "optB86b-vdW", "as_run": ["VASP calculated the vibrations at Γ from displacements in optB86b-vdW, for the relaxed crystal."], "in_general": "The harmonic frequencies at the zone centre of the primitive cell are calculated in the ground state's own method and magnetic order, for a metal or an insulator. They leave out the longitudinal shift, anharmonicity and the rest of the zone, so they can't show that a crystal is stable. Against 15 or more crystals' measurements, r²SCAN's and HSE06's highest frequency was typically 2 or 3% off, more if soft. Our DFT code gives the force constants, or VASP the forces on displaced atoms, from which our own scripts take them. The scripts impose the crystal's symmetry and the acoustic sum rule, and find the modes."}, "notes": ["VASP calculated the vibrations at Γ from displacements in optB86b-vdW, for the relaxed crystal."], "values": {"lowest_optical_vibration_at_Γ_in_cm⁻¹": 159, "highest_vibration_at_Γ_without_the_longitudinal_shift_in_cm⁻¹": 159}, "structure": {"cell": {"a": 5.635}, "sites": [["Rb", "4a", 0, 0, 0], ["F", "4b", 0.5, 0.5, 0.5]], "relaxed_in": "optB86b-vdW", "starting_structure": "a measured one from the Crystallography Open Database"}, "notes_on_the_results": {"notes": ["Optical vibrations at Γ in cm⁻¹: 159 (×3). Its kinetic energy is 82% F and 18% Rb. In a polar crystal these are the transverse frequencies.", "Each element's frequency in cm⁻¹, if one of its atoms moved in every primitive cell, all in step, with the other atoms held, as a root mean square over sites and directions: Rb 68 and F 144. That leaves out the forces between an atom and its own copies, the nearest 4.0 Å away, so an atom that moved alone could be far faster. The root mean square of all the frequencies at Γ, with the three acoustic ones as zero, is 112 cm⁻¹."]}, "run_times": {"this_calculation": ["VASP, optB86b-vdW forces in one displaced cell for Γ phonons, 2 runs (2 atoms, 6×6×6 k-mesh): 16 to 24 s each on 16 vCPUs."]}}